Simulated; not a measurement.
{"formula": "Ag5Au6", "space_group": "C2/m", "property": "relaxed structure and formation energy", "method": {"name": "r²SCAN", "program": "dft", "known_error": "On alloys and other crystals with few anions or none in our tests, it missed measured formation enthalpies by 0.05 eV per atom and volumes by 1.5% on average. Its competing phases and elements may have used any of our builds. Put on one zero, their energies agreed within 0.13 meV per atom in nine of ten, but about one magnetic run in fifty ended in another state."}, "notes": ["A learned potential took the relaxation's first steps, and DFT finished it. No distortion of lower symmetry was looked for, except any that an order of spins or orbitals brings, so the crystal may be unstable against one.", "The values with spin–orbit coupling rest on a further run, with no atom moved. All the others leave it out.", "The hull is built from a list of measured and predicted phases of these elements, in the same method. Most of those were relaxed by a learned potential and then loosely by DFT, which in a few left the potential's cell as it was.", "In our tests the cohesive energies of 22 transition metals missed by 0.4 eV per atom on average, and a compound carries its elements' errors in proportion.", "The states at the Fermi level are averaged over about 0.1 eV.", "A label such as Ag1 counts that element's sites, in the structure's order.", "The formation energy is relative to fcc Ag and fcc Au.", "Our list of phases has no other structure of this formula, so none was compared."], "structure": {"cell": {"a": 8.248, "b": 10.932, "c": 4.841, "beta": 114.55}, "sites": [["Ag", "2a", 0, 0, 0], ["Ag", "4g", 0, 0.2751, 0], ["Ag", "4h", 0, 0.1365, 0.5], ["Au", "4i", 0.3096, 0, 0.8847], ["Au", "8j", 0.1885, 0.3626, 0.619]], "relaxed_in": "r²SCAN", "before_relaxation": {"source": "a calculated one from the Alexandria database", "space_group": "C2/m", "cell": {"a": 8.315, "b": 11.158, "c": 4.889, "beta": 115.24}, "sites": [["Ag", "2a", 0, 0, 0], ["Ag", "4g", 0, 0.2753, 0], ["Ag", "4h", 0, 0.1372, 0.5], ["Au", "4i", 0.3101, 0, 0.8856], ["Au", "8j", 0.1878, 0.3631, 0.6175]]}}, "values": {"formation_energy_eV_per_atom": -0.013, "energy_above_hull_meV_per_atom": 62, "cohesive_energy_eV_per_atom": 3.18, "band_gap_eV": 0.0, "states_at_fermi_level_per_eV_per_atom": 0.26, "unenhanced_sommerfeld_coefficient_mJ_per_K2_per_mol_of_atoms": 0.62, "density_g_per_cm3": 14.4, "volume_Å3_per_atom": 18.05, "magnetic_order": "none", "formation_energy_with_spin_orbit_eV_per_atom": -0.007, "band_gap_with_spin_orbit_eV": 0.0, "states_at_fermi_level_with_spin_orbit_per_eV_per_atom": 0.27, "dimensions_of_bonding": 3, "is_polar": false, "nearest_neighbours_Å": {"Ag–Au": 2.83, "Au–Au": 2.83, "Ag–Ag": 2.84}, "neighbours": {"Ag1": "6 Au (2 at 2.83 and 4 at 2.88 Å) and 6 Ag (4 at 2.84 and 2 at 3.01 Å) [cuboctahedron]", "Ag2": "8 Au at 2.84 to 3.02 Å and 3 Ag (2 at 2.86 and 1 at 3.01 Å)", "Ag3": "5 Ag (2 at 2.84, 2 at 2.86 and 1 at 2.98 Å) and 6 Au (2 at 2.85, 2 at 2.86 and 2 at 2.87 Å)", "Au1": "5 Au (2 at 2.83, 1 at 2.86 and 2 at 2.87 Å) and 5 Ag (1 at 2.83, 2 at 2.84 and 2 at 2.87 Å)", "Au2": "5 Au at 2.83 to 3.06 Å and 6 Ag at 2.85 to 3.02 Å"}, "lowest_mixture_of_other_formulas": [{"formula": "AgAu", "space_group": "P4/mmm", "share_of_atoms": 0.545, "formation_energy_eV_per_atom": -0.079, "structure_is_by_analogy": true}, {"formula": "Ag2Au3", "space_group": "P4/m", "share_of_atoms": 0.455, "formation_energy_eV_per_atom": -0.071, "structure_is_from": "OQMD"}], "energy_above_that_mixture_meV_per_atom": 62}, "notes_on_the_results": {"notes": ["No lower state came from starting with parallel spins."]}, "run_times": {"relaxation_and_ground_state": ["The learned potential PET-MAD, first guess at the structure, which DFT may not use (11 atoms): 11 s on 4 vCPUs (AMD EPYC).", "r²SCAN single point, 2 runs (11 atoms): 20 s (45 k-points, spin-polarised) and 23 s (200 k-points, light settings) on 4 vCPUs (Intel Xeon).", "r²SCAN single point, 3 runs (11 atoms): from 12 s (200 k-points, spin-polarised, light settings) to 27 s (490 k-points) on 16 vCPUs (Intel Xeon), summing to 56 s.", "r²SCAN relaxation, 2 runs (11 atoms): 18 s (200 k-points, 6 steps) and 34 s (490 k-points, 5 steps) on 16 vCPUs (Intel Xeon).", "r²SCAN single point with band energies (11 atoms, 224 k-points, bands at 348 k-points): 16 s on 16 vCPUs (Intel Xeon).", "r²SCAN single point with density of states (11 atoms, 90 k-points, 720-point k-mesh for the density of states): 13 s on 16 vCPUs (Intel Xeon).", "r²SCAN+SOC single point with density of states (11 atoms, 90 k-points, 720-point k-mesh for the density of states): 45 s on 16 vCPUs (Intel Xeon).", "Together these used 52 vCPU-minutes."]}}